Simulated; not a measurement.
{"formula": "Li3DySb2", "space_group": "P-3m1", "property": "doping limits", "method": {"name": "r²SCAN supercells of the charged native defects, at one k-point, corrected for their size, and set against HSE06's band edges", "program": "VASP 6.6.1, with our DFT code for the band edges and the permittivity, and pydefect 0.10.1 for the correction", "known_error": "Where two crystals' limits differed by 0.75 eV or more, the one with the lower value had reached the higher measured carrier density in 26 of 26 p-type pairs, mostly against three oxides, and 36 of 47 n-type ones, and in wide gaps the limits can be too hopeful by 0.7 eV or more."}, "notes": ["A limit is the Fermi level at which the first of these native defects costs nothing, and says nothing of whether a dopant dissolves or is shallow.", "The remaining notes are on the crystal's structure and ground state.", "Dy is calculated as trivalent, with its 4f electrons held in the core, so their moment and levels are left out. Its PAW file is pslibrary's, regenerated with an added f projector that was set by agreement with VASP.", "The ground state's values with spin–orbit coupling are our DFT code's without it, plus the changes that VASP finds in r²SCAN, since our DFT code can't add it with our PAW files that hold 4f electrons in the core."], "caution": "The crystal's structure or ground state is in some doubt; see the notes after the results.", "structure": {"cell": {"a": 4.527, "c": 7.172}, "sites": [["Li", "1a", 0, 0, 0], ["Li", "2d", "1/3", "2/3", 0.1475], ["Dy", "1b", 0, 0, 0.5], ["Sb", "2d", "1/3", "2/3", 0.7479]], "relaxed_in": "r²SCAN", "starting_structure": "a calculated one from the Materials Project"}, "values": {"host_band_gap_eV": 0.12, "p_type_limit_above_valence_band_eV": null, "n_type_limit_below_conduction_band_eV": -0.62, "growth_for_these_limits": "the best for each doping"}, "ground_state": {"method": "r²SCAN", "program": "our DFT code", "energy_above_hull_meV_per_atom": 0, "magnetic_order_without_4f_moments": "none"}, "notes_on_the_results": {"notes": ["The limits are from vacancies of Li, Dy and Sb; interstitial Li, Dy and Sb; the antisites Sb on Li, Sb on Dy, Li on Sb, Dy on Sb, Dy on Li and Li on Dy. Net charges are in brackets, with any spin. With its electrons paired, each is taken at its usual charges, or, if it has none, at growing charges of both signs, up to one that is too great for it, and beyond 4 only as far as its ions' full charges lead. Unpaired electrons are tried where one of those states has a level for them. A listed state needn't be the defect's stable one anywhere in the gap, and at a high charge may include carriers that the host traps beside it. The supercell has 54 atoms, and its images lie 10.6 Å apart. There, at one mean-value k-point, away from Γ, VASP relaxed 82 defect structures with PBEsol, and then, with r²SCAN, each defect's best at each charge that it held. A relaxation stops, often at its first step in the second functional, once it is predicted to gain under 4 meV more in the first or 8 meV in the second, and that gain is counted. One that runs out of steps may have up to 50 meV left. The size correction (after Kumagai and Oba) uses a static permittivity of 24 to 28 by axis, from our DFT code's perturbation theory with r²SCAN. That functional gives this crystal next to no gap, so the permittivity is a rough one, from a coarse k-mesh that avoids the points of high symmetry.", "Aligned by the mean electrostatic potential, HSE06's valence-band top lies 0.13 eV below r²SCAN's, and its conduction-band bottom 0.01 eV below r²SCAN's, whose gap is 0.01 eV with the supercell's settings. Since its bands meet or nearly do, r²SCAN's edges needn't be the same states as HSE06's, so whatever rests on them is rough. Spin–orbit coupling is left out, and may narrow that gap by up to a few tenths of an eV. The 4f electrons of Dy are held in the core, so any band edge, level or trapping that they would bring is left out. The chemical potentials are bounded by the crystal's competing phases, calculated in our DFT code with r²SCAN at 0 K. Any lower form of its own formula is ignored.", "p-type limit: not settled, since the atoms didn't settle around interstitial Sb (3+), which might pin first. The structures that did settle put it at −1.12 eV or more, counted from the valence-band top into the gap. Only with the Fermi level at that value would Sb on Li (2+) and Dy on Li (2+) cost nothing. This is with chemical potentials, counted from the elements at 0 K, of −0.97 eV for Li, −2.80 eV for Dy and −0.05 eV for Sb, in equilibrium with solid Li₃Sb from the Materials Project.", "In that growth, with the Fermi level at the valence-band top, the formation energies, in the order in which the donors would pin it, are 2.23 eV for Sb on Li (2+), 2.23 eV for Dy on Li (2+), 1.49 eV for interstitial Li (+), 6.58 eV for interstitial Dy (3+), 4.50 eV for Li on Sb (2+), 3.31 eV for the Sb vacancy (+), 3.76 eV for interstitial Sb (+), 8.07 eV for Dy on Sb (2+, spin 1) and 7.92 eV for Dy on Sb (+, spin 1/2). Where a defect costs more at a greater charge, by these energies it never takes that charge with the Fermi level in the gap. Sb on Li (2+) has 6 Li at 2.90 Å, 6 Sb at 3.24 Å and 2 Dy at 3.66 Å, where Li had 6 Li at 2.82 Å, 6 Sb at 3.18 Å and 2 Dy at 3.59 Å.", "n-type limit: −0.62 eV, counted from the conduction-band bottom into the gap, and so inside the band. Only with the Fermi level there would the Li vacancy (−) cost nothing. This is in the growth that favours n-type doping most, with chemical potentials, counted from the elements at 0 K, of −0.10 eV for Li, −0.19 eV for Dy and −2.66 eV for Sb, in equilibrium with solid Li₃Sb from the Materials Project and solid LiDySb (structure by analogy). The limit depends on how stable solid LiDySb really is, for which only a predicted structure was used.", "In that growth, with the Fermi level at the conduction-band bottom, the formation energies, in the order in which the acceptors would pin it, are 0.62 eV for the Li vacancy (−), 1.81 eV for Li on Dy (2−), 3.55 eV for the Dy vacancy (3−), 6.28 eV for Sb on Li (2−), 6.01 eV for interstitial Sb (−) and 6.14 eV for Sb on Li (−, spin 1/2). Where a defect costs more at a greater charge, by these energies it never takes that charge with the Fermi level in the gap. Around the Li vacancy (−), its 6 nearest Li (at first 2.82 Å away) move about 0.15 Å inwards, and its 6 nearest Sb (at first 3.18 Å away) move about 0.05 Å outwards.", "The Sb vacancy (3+), the Sb vacancy (2+), Sb on Li (4+), Sb on Li (3+), Sb on Dy (2+), Sb on Dy (+), Li on Sb (4+), Li on Sb (3+), Dy on Sb (4+) and Dy on Sb (3+) are left out, since each doesn't hold that charge here, and takes electrons from the valence band or from distant atoms. The Sb vacancy (3−), the Sb vacancy (−), the Sb vacancy (2−), interstitial Sb (3−), interstitial Sb (2−), Sb on Li (4−), Sb on Li (3−), Sb on Dy (2−), Sb on Dy (−), Li on Sb (2−), Li on Sb (−), Dy on Sb (2−) and Dy on Sb (−) are left out, since each doesn't hold that charge here, and gives electrons to the conduction band or to distant atoms. Whether a defect holds a charge was tested only in PBEsol or r²SCAN, so a state that is left out might be held with the Fermi level between r²SCAN's band edge and HSE06's.", "The remaining notes are on the crystal's structure and ground state.", "The ground state's bands, in r²SCAN, touch or overlap only slightly, and that functional can close a real gap."]}, "run_times": {"this_property": ["Our DFT code, r²SCAN single point, 2 runs (6 atoms): 6 s (100 k-points) and 8 s (384 k-points) on 4 vCPUs (AMD EPYC).", "Our DFT code, HSE06 single point with band energies (6 atoms, 144 k-points, bands at 1 k-point): 38 s on 16 vCPUs (AMD EPYC).", "Our DFT code, r²SCAN single point with band energies (6 atoms, 196 k-points, bands at 4 k-points): 7 s on 4 vCPUs (AMD EPYC).", "Our DFT code, r²SCAN DFPT permittivity and Born charges with their ground state (6 atoms, 75 k-points): 1.8 min on 4 vCPUs (AMD EPYC).", "Our DFT code, r²SCAN DFPT Γ-point phonons with their ground state (6 atoms, 75 k-points): 4.2 min on 4 vCPUs (AMD EPYC).", "pydefect, finite-size charge corrections, 99 runs: 2 to 3 s each on 4 vCPUs, summing to 3.9 min.", "Its runs, timed or not, include those on the perfect crystal, and any on an element, but not those behind its hull of competing phases."]}}